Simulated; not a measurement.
{"formula": "ScInF4", "space_group": "C2/c", "property": "point defect", "of": {"defect": "Sc on In's site"}, "method": {"name": "r²SCAN supercell at one k-point, searched from several starting structures in PBEsol, corrected for its size, and set against HSE06's band edges", "program": "VASP 6.6.1, with our DFT code for the band edges and the permittivity, and pydefect 0.10.1 for the correction"}, "notes": ["Charges from +2 to −2 were calculated, in a supercell of 60 atoms whose images lie 10.3 Å apart. There, at one mean-value k-point, away from Γ, VASP relaxed 16 defect structures with PBEsol, and then, with r²SCAN, the best at each charge that the defect held. A relaxation stops, often at its first step in the second functional, once it is predicted to gain under 4 meV more in the first or 8 meV in the second, and that gain is counted. One that runs out of steps may have up to 50 meV left. The size correction (after Kumagai and Oba) uses a static permittivity of 13 to 39 by axis.", "Only the nearest neighbours are listed, so longer bonds may be left out.", "The remaining notes are on the crystal's structure and ground state.", "The gap of a halide in r²SCAN is typically 25 to 35% too narrow, by our tests."], "caution": "Some of these results are doubtful; see the notes after them.", "values": {"stable_charges": null, "transition_levels": null, "formation_energy_with_fermi_level_at_valence_band_top_eV": null, "formation_energy_with_fermi_level_in_mid_gap_eV": null}, "structure": {"cell": {"a": 13.426, "b": 5.235, "c": 5.733, "beta": 106.05}, "sites": [["Sc", "4c", 0.25, 0.25, 0], ["In", "4e", 0, 0.2521, 0.25], ["F", "8f", 0.1078, 0.1024, 0.9403], ["F", "8f", 0.2084, 0.4564, 0.6865]], "relaxed_in": "r²SCAN", "starting_structure": "a calculated one from the Alexandria database"}, "ground_state": {"method": "r²SCAN", "program": "our DFT code", "energy_above_hull_meV_per_atom": 16, "magnetic_order": "none"}, "notes_on_the_results": {"notes": ["The band edges are HSE06's, by our DFT code, 3.7 eV apart. Aligned by the mean electrostatic potential, HSE06's valence-band top lies 0.20 eV below r²SCAN's, and its conduction-band bottom 0.46 eV above r²SCAN's, whose gap is 3.00 eV with the supercell's settings. Unless it is said below, a deep level stays put while those edges move, so its depth changes by that edge's shift.", "The defect's levels aren't settled, since at a charge of 0, −1 and −2 the whole cell rearranged. Started from the same rearrangement, the perfect supercell gains nothing that matters in PBEsol, so the rearrangement is the defect's own, and reaches too far for this cell.", "The study goes on without counting those runs of the defect, so none of the numbers below is settled. That leaves no calculated state at a charge of −1 and −2, though one there may be stable. It may lie far lower, so any formation energy below may be far too high, and any charge beyond those that were calculated is a guess. As the Fermi level rises through the gap, the defect's charge goes from +2 to +1, then 0. (+2/+1) lies 1.85 eV above the valence-band top and 1.83 eV below the conduction-band bottom. (+1/0) lies 2.59 eV above the valence-band top and 1.09 eV below the conduction-band bottom.", "At a charge of +2, it has 4 F at 1.92 to 1.98 Å, where In had 4 F at 2.42 to 2.70 Å, and lies 0.8 Å off the site, and 2 F atoms have moved 0.8 Å towards the defect's site. At a charge of +1, with one unpaired electron and 86% of the atoms' spin on one Sc, it has 4 F at 2.01 to 2.13 Å, where In had 4 F at 2.42 to 2.70 Å, and lies 0.9 Å off the site. At a charge of 0, it has 4 F at 2.00 to 2.16 Å, where In had 4 F at 2.42 to 2.70 Å, and lies 1.2 Å off the site, and 2 In atoms have moved 0.9 to 1.0 Å away from the defect's site.", "Formation energy, not settled: 4.29 eV with the Fermi level in mid-gap (0.62 eV at the valence-band top and 5.05 eV at the conduction-band bottom), under the conditions of growth that favour the defect most, with chemical potentials, counted from the elements at 0 K, of −5.78 eV for Sc and 0.00 eV for In, in equilibrium with elemental In, solid InF₂ from Alexandria and solid ScF₃ from the Materials Project. These energies put the crystal 16 meV per atom above its competing phases of other formulas, which is within the functional's error, so it is taken as level with them, which narrows the chemical potentials' range or fixes them.", "At a charge of +1 the defect can capture a hole from the valence-band top, which frees 1.85 eV. Its luminescence isn't settled, since its levels aren't, so these numbers are only for information. The atoms then move, by 7.1 amu^½ Å in mass-weighted distance, and give 1.23 eV to phonons, so the emission peaks at 0.61 eV. Of that relaxation, 0.45 eV is the correction for the cell's size, mostly for the ions' polarisation beyond it. The motion and its forces are only those within the cell. By the forces that set off that motion, the phonons' mean energy is 41 meV, and so the Huang–Rhys factor is 30. That makes the band 0.53 eV wide at half its height in the cold, and 0.65 eV at 300 K. The two states' parabolas cross 0.08 eV up, which is the classical barrier to capture without light. Any error in HSE06's gap passes into these energies.", "At a charge of 0, −1 and −2 at least one starting structure didn't settle, or rearranged the whole cell, and is left out. Where Sc has a partly filled d or f shell, its levels are less sure, since r²SCAN misplaces such a shell.", "These further numbers aren't settled. States at a charge of 0, −1 and −2 aren't counted, since the whole cell rearranged. If they are counted, then by r²SCAN's own states, at +2, +1, 0, −1 and −2, (+2/0) lies 1.79 eV above the valence-band top, (0/−2) lies 1.19 eV below the conduction-band bottom and the uncounted state at a charge of −1 misses being stable by 0.24 eV. The formation energy in mid-gap is then 4.19 eV, under the conditions of growth that favour the defect most."], "on_the_method": {"known_error": "This sort of defect wasn't checked systematically, but donors' levels deeper than 0.1 eV were 0.4 eV from measured ones on average, and anion vacancies' 0.6 eV; formation energies were 0.5 eV off for Schottky and Frenkel pairs, nearly all in halides, and a like calculation of neutral oxygen vacancies was 0.8 eV off."}}, "run_times": {"this_property": ["Our DFT code, r²SCAN single point (12 atoms, 48 k-points): 6 s on 4 vCPUs (AMD EPYC).", "Our DFT code, HSE06 single point with band energies (12 atoms, 48 k-points, bands at 2 k-points): 67 s on 16 vCPUs (AMD EPYC).", "Our DFT code, r²SCAN single point with band energies (12 atoms, 100 k-points, bands at 4 k-points): 9 s on 4 vCPUs (AMD EPYC).", "Our DFT code, r²SCAN DFPT Γ-point phonons, permittivity and Born charges with their ground state (12 atoms, 75 k-points, further k-points of its own for the field's response): 51 s on 16 vCPUs (AMD EPYC).", "pydefect, finite-size charge corrections, 20 runs: 2 to 3 s each on 4 vCPUs (AMD EPYC), summing to 49 s.", "Its runs, timed or not, include those on the perfect crystal, and any on an element, but not those behind its hull of competing phases."]}}